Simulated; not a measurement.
{"formula": "CsMgZn3As2P", "space_group": "Pmm2", "property": "effective masses", "method": {"name": "r²SCAN without spin–orbit coupling or phonons, as the bare bands' conductivity masses, averaged over each edge's carriers at 300 K", "program": "The DFT code and BoltzTraP2 26.3.1", "known_error": "In our tests against HSE06 with spin–orbit coupling, r²SCAN's mean masses were 8% off for the electrons of 12 semiconductors and 13% off for the holes of nine, which were mostly too light."}, "notes": ["A carrier's mass is the harmonic mean over directions.", "The distance to the next band is the least at one k-point, among the states within 0.1 eV of the edge."], "values": {"electron_mass_mₑ": 0.27, "electron_masses_by_direction_mₑ": {"along b": 0.17, "along a": 0.2, "along c": 4.3}, "electron_density_of_states_mass_mₑ": 0.43, "effective_density_of_conduction_states_at_300_K_per_cm3": 7e+18, "conduction_bottom_at": "Γ", "distance_to_the_next_conduction_band_eV": 0.93, "hole_mass_mₑ": 0.65, "hole_masses_by_direction_mₑ": {"along a": 0.37, "along b": 0.63, "along c": 3.2}, "hole_density_of_states_mass_mₑ": 1.5, "effective_density_of_valence_states_at_300_K_per_cm3": 4.7e+19, "valence_top_at": "Γ", "distance_to_the_next_valence_band_eV": 0.0}, "structure": {"cell": {"a": 4.153, "b": 4.245, "c": 10.622}, "sites": [["Cs", "1a", 0, 0, 0], ["Mg", "1c", 0.5, 0, 0.3582], ["Zn", "1b", 0, 0.5, 0.3514], ["Zn", "1b", 0, 0.5, 0.6513], ["Zn", "1c", 0.5, 0, 0.6521], ["As", "1d", 0.5, 0.5, 0.2234], ["As", "1d", 0.5, 0.5, 0.7781], ["P", "1a", 0, 0, 0.5067]], "relaxed_in": "r²SCAN", "starting_structure": "a calculated one from the Open Quantum Materials Database"}, "ground_state": {"method": "r²SCAN", "program": "dft", "energy_above_hull_meV_per_atom": 6, "magnetic_order": "none"}, "notes_on_the_results": {"notes": ["The remaining notes are on the crystal's structure and ground state.", "At its size, the gap in r²SCAN is typically 20 to 40% too narrow, by our tests, and can be under half the real one."]}, "run_times": {"this_property": ["r²SCAN single point with band energies, 2 runs (8 atoms, 120 k-points): 22 s (bands at 1 k-point) and 39 s (bands at 64 k-points) on 4 vCPUs (Intel Xeon).", "r²SCAN single point with band energies, 5 runs (8 atoms, 120 k-points): from 7 s (bands at 175 k-points) to 39 s (bands at 320 k-points) on 16 vCPUs, summing to 85 s.", "BoltzTraP2, band interpolation and Boltzmann transport (8 atoms, 4 bands, 719 irreducible k-points): 20 s on 4 vCPUs (Intel Xeon).", "Together these used 28 vCPU-minutes."]}}